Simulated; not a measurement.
{"formula": "Cu2CdSiSe4", "space_group": "I-42m", "property": "elastic stiffness", "method": {"name": "r²SCAN, from the stresses under strains of about 1% with the atoms relaxed, at 0 K", "program": "dft", "known_error": "In our tests of r²SCAN on semiconductors and insulators without moments, the bulk modulus was typically 6% from the measured one (167 crystals), and the shear modulus 4%, mostly too high (57)."}, "notes": ["The constants are the independent ones, in Voigt's notation, with x along a and y in the plane of a and b.", "The first three moduli are a polycrystal's, as Hill's means of Reuss's and Voigt's bounds, and they give the sound speeds and the Debye temperature. The hydrostatic bulk modulus is a single crystal's, in the limit of zero pressure. The minimum conductivity is Cahill's estimate of what vibrations alone would carry in the same solid fully disordered, at high temperature, and isn't the crystal's.", "An elastically stable crystal can still have unstable vibrations.", "The remaining notes are on the crystal's structure and ground state.", "r²SCAN puts Cu's and Ag's filled d levels too high, so such a compound's gap is typically 0.6 to 1.1 eV too narrow, and can close."], "structure": {"cell": {"a": 5.733, "c": 10.897}, "sites": [["Cu", "4d", 0, 0.5, 0.25], ["Cd", "2a", 0, 0, 0], ["Si", "2b", 0, 0, 0.5], ["Se", "8i", 0.2229, 0.2229, 0.3687]], "relaxed_in": "r²SCAN", "starting_structure": "a calculated one from the Alexandria database"}, "values": {"bulk_modulus_GPa": 67.4, "shear_modulus_GPa": 26.1, "young_modulus_GPa": 69.4, "poisson_ratio": 0.33, "elastically_stable": true, "elastic_constants_GPa": {"C11": 92.0, "C12": 59.1, "C13": 55.8, "C33": 83.1, "C44": 35.8, "C66": 37.2}, "density_g_per_cm3": 5.41, "hydrostatic_bulk_modulus_GPa": 67.2, "bulk_modulus_bounds_GPa": [67.2, 67.6], "shear_modulus_bounds_GPa": [24.1, 28.2], "universal_anisotropy_index": 0.86, "bulk_over_shear_modulus": 2.58, "young_moduli_along_x_y_z_GPa": [46.0, 46.0, 41.9], "linear_compressibilities_along_x_y_z_per_TPa": [4.31, 4.31, 6.24], "longitudinal_sound_speed_km_per_s": 4.35, "transverse_sound_speed_km_per_s": 2.2, "mean_sound_speed_km_per_s": 2.46, "debye_temperature_K": 260, "minimum_lattice_thermal_conductivity_W_per_m_K": 0.61}, "ground_state": {"method": "r²SCAN", "program": "dft", "energy_above_hull_meV_per_atom": 0, "magnetic_order": "none"}, "run_times": {"this_property": ["r²SCAN relaxation in a fixed cell for the elastic constants, 5 runs (8 atoms, 288 k-points): from 12 s (3 steps) to 30 s (4 steps) on 16 vCPUs (AMD EPYC), summing to 2.0 min."]}}